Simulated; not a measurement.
{"formula": "Ca2SiO4", "space_group": "C2/c", "property": "spin–orbit splittings at the band edges", "method": {"name": "r²SCAN with spin–orbit coupling", "program": "dft", "known_error": "In our tests on 11 semiconductors with no atom heavier than tellurium, r²SCAN's split-off energies were typically 5% under the measured ones (in Carrier and Wei, arXiv:cond-mat/0403409), while its gaps are usually too narrow, and its spin splittings have had only one test against measurement (Sakano et al., arXiv:1205.3005)."}, "notes": ["The bands, and so the gap, were made self-consistent with spin–orbit coupling, with no atom moved.", "The crystal has an inversion, which with time reversal keeps every level twofold, so no band's spins are split.", "The remaining notes are on the crystal's structure and ground state.", "The gap in r²SCAN is typically 20 to 30% too narrow, by our tests."], "structure": {"cell": {"a": 5.763, "b": 10.987, "c": 6.562, "beta": 114.68}, "sites": [["Ca", "4e", 0, 0.0963, 0.25], ["Ca", "4e", 0, 0.803, 0.25], ["Si", "4e", 0, 0.378, 0.25], ["O", "8f", 0.0436, 0.2844, 0.0727], ["O", "8f", 0.2358, 0.0445, 0.6381]], "relaxed_in": "r²SCAN", "starting_structure": "a calculated one from the Alexandria database"}, "values": {"r²SCAN_gap_without_the_coupling_eV": 5.3, "r²SCAN_gap_with_the_coupling_eV": 5.3, "valence_top_at": "Γ", "conduction_bottom_at": "Γ", "valence_spin_splitting_meV": 0, "valence_spin_splitting_coefficient_α_eV_Å": 0, "conduction_spin_splitting_meV": 0, "conduction_spin_splitting_coefficient_α_eV_Å": 0}, "ground_state": {"method": "r²SCAN", "program": "dft", "energy_above_hull_meV_per_atom": 52, "magnetic_order": "none"}, "notes_on_the_results": {"notes": ["Without the coupling, neither edge is a threefold level that lies clear of the other bands, so no split-off energy is given.", "The remaining notes are on the crystal's structure and ground state.", "The crystal lies 52 meV per atom above another structure of this formula, a measured one (COD 9014595) in space group Pnma."]}, "run_times": {"this_property": ["r²SCAN+SOC single point with band energies (14 atoms, 60 k-points, with a search for the band edges over many further k-points): 12 s on 16 vCPUs (AMD EPYC)."]}}